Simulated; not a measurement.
{"formula": "Y2AgGa3", "space_group": "P3m1", "property": "plasma frequency and Fermi velocity", "method": {"name": "r²SCAN", "program": "The DFT code and BoltzTraP2 26.3.1", "known_error": "In our tests on 28 metals, its plasma frequencies missed the measured ones by 13% in the median and were mostly too high, most of all in the magnets Fe and FeSn, at 1.7 and 2.6 times the measured."}, "notes": ["BoltzTraP2 interpolated the bands from 523 irreducible k-points. The sums over the Fermi surface are at 300 K, without spin–orbit coupling. The plasma frequency is Drude's, unscreened. All electrons are taken to have one mean free path λ, which isn't calculated. Correlations that make electrons heavier are left out."], "caution": "The crystal's structure or ground state is in some doubt; see the notes after the results.", "values": {"plasma_frequency_eV": 2.52, "rms_fermi_velocity_1e5_m_per_s": 5.05, "resistivity_times_mean_free_path_1e-16_ohm_m2": 41.0, "lowest_plasma_frequency_eV": 1.49, "highest_plasma_frequency_eV": 2.9, "resistivity_times_mean_free_path_along_best_axis_1e-16_ohm_m2": 32.1, "resistivity_times_mean_free_path_along_worst_axis_1e-16_ohm_m2": 92.4}, "structure": {"cell": {"a": 4.461, "c": 7.268}, "sites": [["Y", "1a", 0, 0, 0], ["Y", "1a", 0, 0, 0.481], ["Ag", "1b", "1/3", "2/3", 0.2077], ["Ga", "1b", "1/3", "2/3", 0.7857], ["Ga", "1c", "2/3", "1/3", 0.2715], ["Ga", "1c", "2/3", "1/3", 0.6906]], "relaxed_in": "r²SCAN", "starting_structure": "a calculated one from the Materials Project"}, "ground_state": {"method": "r²SCAN", "program": "dft", "energy_above_hull_meV_per_atom": 27, "magnetic_order": "none"}, "notes_on_the_results": {"notes": ["The plasma frequency is 2.90 eV in the ab plane and 1.49 along c, with a root mean square of 2.52. On their own k-mesh, these sums have 0.20 states per eV and atom at the Fermi level.", "The resistivity times λ is 32.1 × 10⁻¹⁶ Ω m² in the ab plane and 92.4 along c, with a harmonic mean of 41.0.", "The remaining notes are on the crystal's structure and ground state.", "Another structure of this formula, one built by analogy with a form of Er₂CoGa₃, in space group P6_3/mmc, lies 9 meV per atom below the crystal."]}, "run_times": {"this_property": ["r²SCAN single point with band energies, 2 runs (6 atoms, 450 k-points): 14 s (bands at 82 k-points) and 22 s (bands at 211 k-points) on 4 vCPUs (Intel Xeon).", "r²SCAN single point with band energies, 3 runs (6 atoms, 450 k-points): from 7 s (bands at 320 k-points) to 17 s (bands at 523 k-points) on 16 vCPUs, summing to 39 s.", "BoltzTraP2, band interpolation and Boltzmann transport, 3 runs (6 atoms, 4 bands): from 4 s (82 irreducible k-points) to 4 s (523 irreducible k-points) on 4 vCPUs (AMD EPYC), summing to 12 s.", "Together these used 14 vCPU-minutes."]}}